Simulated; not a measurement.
{"title": "On CaF₂(111), TiCl₄ hands one Cl to one Ca atom, and leaves with one of the surface's halogen atoms", "sort": "barrier of a ligand exchange", "process": "A model of a step in thermal atomic layer etching. Materials and reagents are varied systematically, so this pair needn't be a known or workable etch.", "equation": "F* + TiCl₄ → Cl* + TiFCl₃", "notation": "A star marks what is bound to the surface. Each gas is the one written molecule, though some would condense or form dimers, as those of Al and Ga do strongly.", "surface": "CaF₂(111). The reacting atom is one of the top Ca atoms, chosen for its low coordination. It starts with 7 F as neighbours, of which no F is terminal. Only paths that hand the ligand to that atom were searched.", "series": [{"series": "On fluorides and fluorinated surfaces, TiCl₄ hands one Cl to a metal atom, and leaves with one of the surface's halogen atoms", "what_changes": "the surface", "here": "CaF₂(111)"}, {"series": "On the (111) face of a fluorite difluoride, TiCl₄ hands one Cl to a metal atom, and leaves with one of the surface's halogen atoms", "what_changes": "the compound", "here": "CaF₂"}, {"series": "On CaF₂(111), a reagent hands one Cl to one Ca atom, and leaves with one of the surface's halogen atoms", "what_changes": "the reagent", "here": "TiCl₄"}, {"series": "On CaF₂(111), MCl₄ hands one Cl to one Ca atom, and leaves with one of the surface's halogen atoms", "what_changes": "the central atom M", "here": "Ti"}, {"series": "On CaF₂(111), TiCl₄ hands one Cl after another to one Ca atom", "what_changes": "the number that the atom has already", "here": 0}, {"series": "On CaF₂(111), TiL₄ hands one L to one Ca atom, and leaves with one of the surface's halogen atoms", "what_changes": "the ligand L", "here": "Cl"}], "method": {"slab": "The slab was cut from the crystal, at r²SCAN+rVV10's lattice, as a stoichiometric and nonpolar one whose ending the learned potential PET-MAD chose. Both its sides were relaxed in r²SCAN+rVV10 before its lowest atoms were held. For this record DFT relaxed all but the 24 held atoms of the slab's 108 (Ca₃₆F₇₂), in a periodic cell of 13.27 by 13.27 Å at 60° (1.52 nm²) that is 25 Å high.", "dft": "Plane-wave PAW DFT, with a cutoff of 570 eV (around which the plane waves fade out), the Γ point alone, Gaussian smearing of 0.02 eV and a dipole correction. Each gas is one molecule in a box, at the same cutoff. Structures were converged on r²SCAN+rVV10's own forces, to 0.03 eV/Å unless a doubt says otherwise, by our optimiser, in which a learned potential only chooses the next point. Each energy is then a single point with a search for lower electronic states, magnetic ones included. The values in HSE06-D3(BJ), rev-vdW-DF2, RPBE and ωB97M-V are such single points on r²SCAN+rVV10's structures, and not those methods' own minima or saddles. RPBE has no dispersion term, so can put a state that dispersion binds, as it does a large adsorbed molecule, far too high.", "search": "Paths were searched with the potential PET-MAD (PET-MAD-S 1.6, learned from r²SCAN without spin), with D3(BJ) added. From 64 choices of reacting atoms it relaxed 191 poses with the bonds half made, tried to climb from 17 of them to saddles, and drove the bonds from 20 other starts, and found 16 paths, repeats included. The choices were of these sorts: Ti goes to a bridging F of the same Ca atom; Ti goes to a bridging F that isn't bonded to that Ca atom. 3 of the lowest paths were then tried in the DFT run that gave the path that was first chosen. Each saddle has a negative curvature in DFT, and was followed down on both sides. A lower path, or another reaction altogether, may exist. Any barrier between the gas and the path's start wasn't searched for in DFT. Where a path's products lie above its saddle, it was ranked mostly by their energy in the potential. The potential also searched for deeper bound states, from about 30 starts in which the ligand had already passed.", "zero_point_terms": "They are harmonic, from the vibrations of 9 atoms at and around the reacting bonds, with all the others held.", "warnings": "The optimiser's points go through the program's interface for dynamics, which can warn of a trajectory's energy whenever the search jumps to an unrelated structure. A real change of electronic state at a given structure shows against its single point, and is then listed as a doubt."}, "known_errors": ["This sort missed our check against the temperatures at which chlorosilanes begin to exchange Cl for F on fluoride powders, which tests only an order. Over 14 cases, the path's highest point over the free reagent in r²SCAN+rVV10 put 16 of 22 like pairs (73%) in the measured order, where the mark was 75% and chance gives 50%. No other reagent or sort of surface was tested. Si(CH₃)₄, which doesn't react, lay above SiCl₄ on 5 of the 5 fluorides that have both values, where the mark was 5 of 6. No single step's measured barrier was found.", "A search with twice the effort and another seed led DFT to a highest saddle or a product over 0.1 eV lower in 8 of 28 repeated cases (by up to 1.19 eV), and to another sort of outcome in 3. On bare oxides alone, it found a lower one in 4 of 7. A finer k-mesh changed 14 cases' energies by 0.003 eV on average (0.4% of their mean size), and by at most 0.01.", "Molecules and crystals passed our check of the changes between like cases, against measured or tabulated enthalpies, which include the vibrations that these energies lack. r²SCAN+rVV10's mean errors, with their shares of the enthalpies' mean size, were 0.17 eV (5%) for 19 sublimations of halides, 0.10 eV (9%) for 13 gaseous dimers and adducts, 0.31 eV (33%) for 9 gas reactions that each exchange two to four F for Cl (half of it from InF₃ alone) and 0.33 eV (35%) for 4 reactions that form gaseous acetylacetonates. In the first two groups its values mostly lie above the enthalpies. On r²SCAN+rVV10's structures the four shares were 4, 8, 50 and 52% in HSE06-D3(BJ); 11, 10, 39 and 46% in rev-vdW-DF2; 43, 42, 41 and 53% in RPBE; 4, 5, 35 and 24% in ωB97M-V.", "Energies are electronic ones, extrapolated to no smearing, with no zero-point, thermal or entropy terms and no spin–orbit coupling. They hold for this slab and coverage, and the slab's size wasn't varied for this case."], "doubts": ["Some of these results are doubtful; see the notes after them."], "reacting_bonds": {"site_and_mechanism": "Ti goes to a bridging F of the same Ca atom", "bonds_to_form": ["Cl111–Ca16", "Ti109–F96"], "bonds_to_break": ["Ti109–Cl111"], "bonds_free_to_break_or_stay": ["F96–Ca16"]}, "outcome": "Three saddles were found on the path. This path's largest rise is from the path's end to the products apart. Off this path, a larger rise is the leaving molecule's desorption (with any later settling of the surface), after the exchange, from the most strongly bound state that a separate search found. ", "values": [{"quantity": "barrier", "definition": "The energy of saddle 1 less that of the path's start. It's the path's largest rise from a minimum to a later saddle.", "eV": {"r²SCAN+rVV10": 0.5, "HSE06-D3(BJ)": 0.45, "rev-vdW-DF2": 0.48, "RPBE": 0.38, "ωB97M-V": 0.51}, "agreement": "The slab's 4 methods with dispersion span 0.06 eV, or 12% of r²SCAN+rVV10's value.", "zero_point_term_to_add_eV": {"r²SCAN+rVV10": 0.0}}, {"quantity": "saddle's energy from the gas", "definition": "The energy of saddle 1 less that of the reactants apart. It's negative where the saddle lies below the gas's level.", "eV": {"r²SCAN+rVV10": -0.65, "HSE06-D3(BJ)": -0.85, "rev-vdW-DF2": -0.36, "RPBE": 0.53, "ωB97M-V": -0.57}, "agreement": "The slab's 4 methods with dispersion agree on the sign, and span 0.49 eV, or 75% of r²SCAN+rVV10's value. RPBE, without dispersion, has the opposite sign to r²SCAN+rVV10.", "zero_point_term_to_add_eV": {"r²SCAN+rVV10": 0.03}}, {"quantity": "reverse barrier", "definition": "The energy of saddle 1 less that of the path's end. It's the largest such rise on the way back from the path's end.", "eV": {"r²SCAN+rVV10": 0.89, "HSE06-D3(BJ)": 0.85, "rev-vdW-DF2": 0.77, "RPBE": 0.59, "ωB97M-V": 0.93}, "agreement": "The slab's 4 methods with dispersion span 0.16 eV, or 18% of r²SCAN+rVV10's value.", "zero_point_term_to_add_eV": {"r²SCAN+rVV10": -0.01}}, {"quantity": "largest rise", "definition": "Each method's own largest rise from one state to a later one, between the reactants and the products, among the path's states that it calculated. In r²SCAN+rVV10 it's from the path's end to the products apart.", "eV": {"r²SCAN+rVV10": 1.14, "HSE06-D3(BJ)": 1.23, "rev-vdW-DF2": 0.81, "RPBE": 0.53, "ωB97M-V": 1.06}, "agreement": "The slab's 4 methods with dispersion span 0.42 eV, or 37% of r²SCAN+rVV10's value.", "zero_point_term_to_add_eV": {"r²SCAN+rVV10": -0.03}}, {"quantity": "adsorption energy", "definition": "The energy of the path's start less that of the reactants apart. It's negative where the gas binds. That state is a chemically bound adduct, with Ti109–F96 formed. Only places near the reacting sites were searched.", "eV": {"r²SCAN+rVV10": -1.15, "HSE06-D3(BJ)": -1.3, "rev-vdW-DF2": -0.84, "RPBE": 0.15, "ωB97M-V": -1.08}, "agreement": "The slab's 4 methods with dispersion agree on the sign, and span 0.46 eV, or 40% of r²SCAN+rVV10's value. RPBE, without dispersion, has the opposite sign to r²SCAN+rVV10.", "zero_point_term_to_add_eV": {"r²SCAN+rVV10": 0.03}}, {"quantity": "reaction energy", "definition": "The energy of the products apart less that of the reactants apart. It's negative where the step releases energy. The surface after was relaxed from this path's end, and may not be in its lowest form.", "eV": {"r²SCAN+rVV10": -0.4, "HSE06-D3(BJ)": -0.47, "rev-vdW-DF2": -0.32, "RPBE": -0.25, "ωB97M-V": -0.44}, "agreement": "The slab's 4 methods with dispersion agree on the sign, and span 0.15 eV, or 37% of r²SCAN+rVV10's value. RPBE, without dispersion, has the same sign as r²SCAN+rVV10.", "zero_point_term_to_add_eV": {"r²SCAN+rVV10": 0.01}}, {"quantity": "reaction energy before anything leaves", "definition": "The energy of the path's end less that of the reactants apart.", "eV": {"r²SCAN+rVV10": -1.55, "HSE06-D3(BJ)": -1.7, "rev-vdW-DF2": -1.13, "RPBE": -0.06, "ωB97M-V": -1.51}, "agreement": "The slab's 4 methods with dispersion agree on the sign, and span 0.57 eV, or 37% of r²SCAN+rVV10's value. RPBE, without dispersion, has the same sign as r²SCAN+rVV10.", "zero_point_term_to_add_eV": {"r²SCAN+rVV10": 0.04}}, {"quantity": "desorption energy of what leaves", "definition": "The energy of the products apart less that of the path's end. It includes the surface's relaxation afterwards, and no barrier to it was searched for.", "eV": {"r²SCAN+rVV10": 1.14, "HSE06-D3(BJ)": 1.23, "rev-vdW-DF2": 0.81, "RPBE": -0.19, "ωB97M-V": 1.06}, "agreement": "The slab's 4 methods with dispersion agree on the sign, and span 0.42 eV, or 37% of r²SCAN+rVV10's value. RPBE, without dispersion, has the opposite sign to r²SCAN+rVV10.", "zero_point_term_to_add_eV": {"r²SCAN+rVV10": -0.03}}, {"quantity": "energy of the deepest bound state that a separate search found", "definition": "From the reactants apart. The potential proposed it, and DFT relaxed it. The way into it wasn't calculated. In it the exchange is done, and the molecule that is to leave is still adsorbed. It has the bonds Ca16–Cl113 2.80, Ca22–F96 2.42, Ca23–Cl110 3.05, Ca24–Cl112 3.04, Ca33–Cl113 2.81, Ca36–Cl113 2.81, F89–Ti109 2.01, F96–Ti109 1.80, Ti109–Cl110 2.23, Ti109–Cl111 2.20 and Ti109–Cl112 2.23 Å.", "eV": {"r²SCAN+rVV10": -1.68, "HSE06-D3(BJ)": -1.84, "rev-vdW-DF2": -1.26, "RPBE": -0.23, "ωB97M-V": -1.63}, "agreement": "The slab's 4 methods with dispersion agree on the sign, and span 0.58 eV, or 35% of r²SCAN+rVV10's value. RPBE, without dispersion, has the same sign as r²SCAN+rVV10."}, {"quantity": "rise from that state", "definition": "The energy of the leaving gas and the surface after the step, less that state's. It is the leaving molecule's desorption (with any later settling of the surface), after the exchange, from the most strongly bound state that a separate search found. It matters only if the molecule reaches that state. The other values count from the path's own states.", "eV": {"r²SCAN+rVV10": 1.28, "HSE06-D3(BJ)": 1.37, "rev-vdW-DF2": 0.94, "RPBE": -0.02, "ωB97M-V": 1.19}, "agreement": "The slab's 4 methods with dispersion span 0.43 eV, or 34% of r²SCAN+rVV10's value."}], "rate_constants": {"about": "log₁₀ of rates in s⁻¹ over one saddle at one site, by harmonic transition-state theory. Each takes its method's energies, and r²SCAN+rVV10's quantum vibrations of the atoms that the zero-point terms cover, with those under 50 cm⁻¹ raised to that. The spread is that of the methods with dispersion. It isn't the whole error, since tunnelling, other paths, anharmonic motion and the other atoms' entropy are left out. None is given where a barrier is too low for the theory, or from a molecule that the method binds by under 3kT. They haven't been checked against measurements, and aren't rates of growth or etching.", "tables": [{"of": "From the gas over saddle 1. It's for a free site and an ideal gas at 1 Torr, and holds while adsorbed molecules mostly desorb again. None is given where they would mostly fill the site. The products lie above this saddle, so the whole step can be far slower.", "rates": [{"celsius": 150, "log10_per_second": {"r²SCAN+rVV10": null, "HSE06-D3(BJ)": null, "rev-vdW-DF2": 4.2, "RPBE": -6.3, "ωB97M-V": null}}, {"celsius": 250, "log10_per_second": {"r²SCAN+rVV10": null, "HSE06-D3(BJ)": null, "rev-vdW-DF2": 3.6, "RPBE": -4.9, "ωB97M-V": null}}, {"celsius": 350, "log10_per_second": {"r²SCAN+rVV10": null, "HSE06-D3(BJ)": null, "rev-vdW-DF2": 3.2, "RPBE": -3.9, "ωB97M-V": null}}]}, {"of": "From the path's start over saddle 1. The molecule can desorb instead, so this doesn't rank gases by how readily they react. The products lie above this saddle, so the whole step can be far slower.", "rates": [{"celsius": 150, "log10_per_second": {"r²SCAN+rVV10": 6.5, "HSE06-D3(BJ)": 7.1, "rev-vdW-DF2": 6.7, "RPBE": null, "ωB97M-V": 6.4}, "spread_in_decades": 0.7}, {"celsius": 250, "log10_per_second": {"r²SCAN+rVV10": 7.6, "HSE06-D3(BJ)": 8.1, "rev-vdW-DF2": 7.8, "RPBE": null, "ωB97M-V": 7.5}, "spread_in_decades": 0.6}, {"celsius": 350, "log10_per_second": {"r²SCAN+rVV10": 8.4, "HSE06-D3(BJ)": 8.8, "rev-vdW-DF2": 8.6, "RPBE": null, "ωB97M-V": 8.3}, "spread_in_decades": 0.5}]}, {"of": "Backwards from the path's end over saddle 1. The molecule can desorb instead, so this doesn't rank gases by how readily they react.", "rates": [{"celsius": 150, "log10_per_second": {"r²SCAN+rVV10": 2.3, "HSE06-D3(BJ)": 2.9, "rev-vdW-DF2": 3.8, "RPBE": null, "ωB97M-V": 1.8}, "spread_in_decades": 2.0}, {"celsius": 250, "log10_per_second": {"r²SCAN+rVV10": 4.3, "HSE06-D3(BJ)": 4.8, "rev-vdW-DF2": 5.5, "RPBE": null, "ωB97M-V": 4.0}, "spread_in_decades": 1.5}, {"celsius": 350, "log10_per_second": {"r²SCAN+rVV10": 5.7, "HSE06-D3(BJ)": 6.1, "rev-vdW-DF2": 6.7, "RPBE": null, "ωB97M-V": 5.4}, "spread_in_decades": 1.3}]}]}, "notes": ["The bond Ti109–F96 is already made at the path's start, so the reagent is chemically bound there, and any barrier to that bond's forming is unknown."], "states": {"about": "All of these are r²SCAN+rVV10's, unless a key names another method. An atom's number is its place in the cell, and a bonded neighbour is any atom within about 1.3 times the sum of the covalent radii, which at a saddle can be a mere contact. Energies count from the surface before the step, with any arriving gas far away. An imaginary wavenumber is from DFT's curvature along a direction that the optimiser's model gave, so its size is a lower limit. A slab's gap and edges are those of the whole thin slab at its k-points, surface states and underside included, so they aren't the material's own. Where a molecule has no bound empty level, its LUMO is a state of its box. The dipole is the whole cell's, and is positive where its positive end is on top.", "in_order": [{"state": "the surface before the step", "is": "a minimum", "lengths_Å": {"F96–Ca16": 2.35}, "bonded_neighbours_Å": {"Ca16": "F64 2.33, F84 2.35, F65 2.35, F67 2.35, F96 2.35, F87 2.35, F86 2.35", "F96": "Ca16 2.35, Ca33 2.35, Ca36 2.35"}, "bader_charges_e": {"Ca16": 1.7, "F96": -0.85}, "gap_eV": {"r²SCAN+rVV10": 7.54, "HSE06-D3(BJ)": 8.63}, "band_edges_from_the_vacuum_eV": {"r²SCAN+rVV10": {"highest_filled": -8.5, "lowest_empty": -0.96}, "HSE06-D3(BJ)": {"highest_filled": -9.57, "lowest_empty": -0.93}}, "dipole_e_Å": 0.02}, {"state": "the arriving gas", "is": "a molecule of TiCl₄", "lengths_Å": {"Ti109–Cl111": 2.17}, "bonded_neighbours_Å": {"Ti109": "Cl110 2.17, Cl113 2.17, Cl112 2.17, Cl111 2.17", "Cl111": "Ti109 2.17"}, "bader_charges_e": {"Ti109": 2.03, "Cl111": -0.51}, "homo_lumo_gap_eV": {"r²SCAN+rVV10": 4.07, "HSE06-D3(BJ)": 5.11}}, {"state": "the path's start", "is": "a minimum", "energy_eV": -1.15, "lengths_Å": {"Cl111–Ca16": 2.99, "Ti109–F96": 2.01, "Ti109–Cl111": 2.24, "F96–Ca16": 2.59}, "bonded_neighbours_Å": {"Ca16": "F67 2.29, F86 2.32, F87 2.32, F84 2.33, F65 2.34, F64 2.35, F96 2.59, Cl111 2.99", "F96": "Ti109 2.01, Ca36 2.57, Ca33 2.59, Ca16 2.59", "Ti109": "F96 2.01, Cl110 2.20, Cl111 2.24, Cl112 2.24, Cl113 2.24", "Cl111": "Ti109 2.24, Ca16 2.99"}, "bader_charges_e": {"Ca16": 1.69, "F96": -0.8, "Ti109": 2.12, "Cl111": -0.56, "sum over the atoms from the gas": -0.06}, "gap_eV": {"r²SCAN+rVV10": 3.45, "HSE06-D3(BJ)": 4.54}, "dipole_e_Å": -0.45, "other_bonds_since_the_reactants": "Ca33–Cl113 and Ca36–Cl112 formed"}, {"state": "saddle 1", "is": "a saddle", "energy_eV": -0.65, "lengths_Å": {"Cl111–Ca16": 2.87, "Ti109–F96": 1.86, "Ti109–Cl111": 2.4, "F96–Ca16": 3.77}, "angles_deg": {"Ti109–Cl111–Ca16": 125, "F96–Ca16–Cl111": 47, "Cl111–Ti109–F96": 80, "Ca16–F96–Ti109": 108}, "imaginary_wavenumber_per_cm": 44, "bonded_neighbours_Å": {"Ca16": "F67 2.28, F87 2.29, F86 2.30, F84 2.33, F65 2.34, F64 2.36, Cl111 2.87", "F96": "Ti109 1.86, Ca36 2.27", "Ti109": "F96 1.86, Cl110 2.18, Cl113 2.22, Cl112 2.26, Cl111 2.40", "Cl111": "Ti109 2.40, Ca16 2.87"}, "bader_charges_e": {"Ca16": 1.68, "F96": -0.73, "Ti109": 2.14, "Cl111": -0.67}, "gap_eV": {"r²SCAN+rVV10": 3.14, "HSE06-D3(BJ)": 4.2}, "dipole_e_Å": -0.62, "other_bonds_since_the_reactants": "Ca33–Cl113 formed, and Ca33–F96 parted"}, {"state": "intermediate 1", "is": "a minimum", "energy_eV": -0.83, "lengths_Å": {"Cl111–Ca16": 2.83, "Ti109–F96": 1.83, "Ti109–Cl111": 2.47, "F96–Ca16": 4.94}, "other_bonds_since_the_reactants": "Ca23–Cl112, Ca33–Cl111, Ca33–Cl113 and Ca36–Cl111 formed, and Ca33–F96 parted"}, {"state": "saddle 2", "is": "a saddle", "energy_eV": -0.78, "lengths_Å": {"Cl111–Ca16": 2.81, "Ti109–F96": 1.82, "Ti109–Cl111": 2.53, "F96–Ca16": 4.91}, "angles_deg": {"Ti109–Cl111–Ca16": 162, "F96–Ca16–Cl111": 27, "Cl111–Ti109–F96": 76, "Ca16–F96–Ti109": 91}, "imaginary_wavenumber_per_cm": 22, "bonded_neighbours_Å": {"Ca16": "F67 2.26, F87 2.30, F86 2.30, F64 2.30, F65 2.34, F84 2.35, Cl111 2.81", "F96": "Ti109 1.82, Ca36 2.41", "Ti109": "F96 1.82, Cl110 2.17, Cl112 2.21, Cl113 2.25, Cl111 2.53", "Cl111": "Ti109 2.53, Ca16 2.81, Ca33 2.91, Ca36 3.15"}, "bader_charges_e": {"Ca16": 1.68, "F96": -0.68, "Ti109": 2.14, "Cl111": -0.74}, "gap_eV": {"r²SCAN+rVV10": 3.22, "HSE06-D3(BJ)": 4.26}, "dipole_e_Å": -0.52, "other_bonds_since_the_reactants": "Ca33–Cl111 and Ca36–Cl111 formed, and Ca33–F96 parted"}, {"state": "intermediate 2", "is": "a minimum", "energy_eV": -0.93, "lengths_Å": {"Cl111–Ca16": 2.89, "Ti109–F96": 1.79, "Ti109–Cl111": 2.76, "F96–Ca16": 4.98}, "other_bonds_since_the_reactants": "Ca33–Cl111 and Ca36–Cl111 formed, and Ca33–F96 parted"}, {"state": "saddle 3", "is": "a saddle", "energy_eV": -0.92, "lengths_Å": {"Cl111–Ca16": 2.97, "Ti109–F96": 1.78, "Ti109–Cl111": 3.0, "F96–Ca16": 5.06}, "angles_deg": {"Ti109–Cl111–Ca16": 150, "F96–Ca16–Cl111": 31, "Cl111–Ti109–F96": 71, "Ca16–F96–Ti109": 104}, "imaginary_wavenumber_per_cm": 19, "bonded_neighbours_Å": {"Ca16": "F67 2.29, F87 2.31, F86 2.31, F65 2.32, F84 2.34, F64 2.34, Cl111 2.97", "F96": "Ti109 1.78, Ca36 2.47", "Ti109": "F96 1.78, Cl110 2.17, Cl112 2.18, Cl113 2.21", "Cl111": "Ca33 2.84, Ca36 2.90, Ca16 2.97"}, "bader_charges_e": {"Ca16": 1.69, "F96": -0.65, "Ti109": 2.15, "Cl111": -0.8}, "gap_eV": {"r²SCAN+rVV10": 3.43, "HSE06-D3(BJ)": 4.51}, "dipole_e_Å": -0.36, "other_bonds_since_the_reactants": "Ca23–Cl113, Ca33–Cl111 and Ca36–Cl111 formed, and Ca33–F96 parted"}, {"state": "the path's end", "is": "a minimum", "energy_eV": -1.55, "lengths_Å": {"Cl111–Ca16": 2.79, "Ti109–F96": 1.79, "Ti109–Cl111": 4.09, "F96–Ca16": 5.21}, "bonded_neighbours_Å": {"Ca16": "F67 2.29, F87 2.30, F86 2.32, F65 2.34, F64 2.35, F84 2.36, Cl111 2.79", "F96": "Ti109 1.79, Ca36 2.49", "Ti109": "F96 1.79, F90 2.04, Cl110 2.20, Cl112 2.22, Cl113 2.24", "Cl111": "Ca33 2.78, Ca16 2.79, Ca36 2.83"}, "bader_charges_e": {"Ca16": 1.68, "F96": -0.65, "Ti109": 2.2, "Cl111": -0.81}, "gap_eV": {"r²SCAN+rVV10": 3.24, "HSE06-D3(BJ)": 4.35}, "dipole_e_Å": -0.56, "other_bonds_since_the_reactants": "Ca21–Cl112, Ca23–Cl113, Ca33–Cl111, Ca36–Cl111 and F90–Ti109 formed, and Ca33–F96 parted"}, {"state": "the surface after the step", "is": "a minimum", "lengths_Å": {"Cl111–Ca16": 2.81}, "bonded_neighbours_Å": {"Ca16": "F67 2.31, F86 2.32, F87 2.32, F64 2.34, F84 2.36, F65 2.36, Cl111 2.81", "Cl111": "Ca33 2.81, Ca16 2.81, Ca36 2.81"}, "bader_charges_e": {"Ca16": 1.68, "Cl111": -0.82}, "gap_eV": {"r²SCAN+rVV10": 6.49, "HSE06-D3(BJ)": 7.15}, "band_edges_from_the_vacuum_eV": {"r²SCAN+rVV10": {"highest_filled": -7.7, "lowest_empty": -1.22}, "HSE06-D3(BJ)": {"highest_filled": -8.35, "lowest_empty": -1.19}}, "dipole_e_Å": -0.23, "other_bonds_since_the_reactants": "Ca33–Cl111 and Ca36–Cl111 formed"}, {"state": "the leaving gas", "is": "a molecule of TiCl₃F", "lengths_Å": {"Ti109–F96": 1.74}, "bonded_neighbours_Å": {"F96": "Ti109 1.74", "Ti109": "F96 1.74, Cl110 2.18, Cl112 2.18, Cl113 2.18"}, "bader_charges_e": {"F96": -0.59, "Ti109": 2.13}, "homo_lumo_gap_eV": {"r²SCAN+rVV10": 4.17, "HSE06-D3(BJ)": 5.21}}]}, "structures": {"about": "Positions in Å of the reacting groups and the atoms that hold them, with the vacuum along +z. The minima and saddles are r²SCAN+rVV10's. The slab is periodic in its plane, so two bonded atoms may be printed a cell apart.", "the path's start": "Ca16 10.00 9.48 13.08; Ca21 3.29 13.42 13.03; Ca23 6.63 15.32 13.04; Ca33 10.00 13.50 13.08; Ca36 6.53 11.49 13.08; F64 9.96 9.56 10.73; F65 7.79 9.67 12.34; F67 11.07 7.63 12.25; F84 10.94 11.49 12.34; F86 8.83 7.60 13.78; F87 12.22 9.56 13.78; F90 5.49 13.45 13.78; F96 8.83 11.49 14.23; Ti109 8.82 11.49 16.24; Cl110 8.82 11.49 18.44; Cl111 9.93 9.55 16.07; Cl112 6.59 11.49 16.06; Cl113 9.95 13.42 16.06", "saddle 1": "Ca16 10.05 9.43 13.09; Ca21 3.26 13.41 13.02; Ca23 6.64 15.29 13.11; Ca33 10.05 13.56 13.04; Ca36 6.44 11.50 13.01; F64 9.97 9.54 10.74; F65 7.84 9.74 12.40; F67 11.08 7.59 12.24; F84 10.86 11.49 12.38; F86 8.85 7.61 13.81; F87 12.25 9.51 13.73; F90 5.43 13.41 13.71; F96 7.79 11.93 14.78; Ti109 8.62 12.47 16.35; Cl110 8.29 11.57 18.31; Cl111 10.13 10.74 15.65; Cl112 7.03 14.08 16.49; Cl113 10.29 13.93 16.23", "saddle 2": "Ca16 10.03 9.43 13.00; Ca21 3.28 13.42 13.03; Ca23 6.63 15.33 13.05; Ca33 10.04 13.53 13.08; Ca36 6.48 11.48 13.12; F64 9.97 9.54 10.71; F65 7.81 9.69 12.34; F67 11.09 7.60 12.22; F84 10.95 11.49 12.31; F86 8.87 7.62 13.80; F87 12.19 9.54 13.80; F90 5.47 13.47 13.71; F96 6.50 11.75 15.51; Ti109 7.74 12.62 16.53; Cl110 7.97 11.41 18.32; Cl111 9.13 11.38 14.81; Cl112 6.31 14.23 17.03; Cl113 9.52 14.00 16.47", "saddle 3": "Ca16 10.01 9.48 13.07; Ca21 3.28 13.41 13.05; Ca23 6.65 15.31 13.09; Ca33 10.01 13.52 13.04; Ca36 6.50 11.46 13.08; F64 9.97 9.55 10.73; F65 7.81 9.67 12.33; F67 11.08 7.63 12.25; F84 10.94 11.49 12.32; F86 8.86 7.62 13.82; F87 12.18 9.55 13.83; F90 5.48 13.44 13.85; F96 5.98 11.36 15.49; Ti109 6.67 12.54 16.64; Cl110 7.84 11.58 18.19; Cl111 8.84 11.61 14.79; Cl112 4.82 13.08 17.68; Cl113 7.47 14.54 16.17", "the path's end": "Ca16 10.02 9.48 13.05; Ca21 3.20 13.42 13.06; Ca23 6.69 15.39 13.09; Ca33 10.00 13.49 13.05; Ca36 6.58 11.39 13.12; F64 9.96 9.55 10.71; F65 7.80 9.62 12.30; F67 11.08 7.63 12.23; F84 10.99 11.49 12.27; F86 8.87 7.61 13.80; F87 12.19 9.55 13.81; F90 5.46 13.47 14.08; F96 5.91 11.54 15.51; Ti109 5.50 13.19 16.10; Cl110 5.77 12.72 18.22; Cl111 8.94 11.49 14.66; Cl112 3.32 13.61 16.11; Cl113 6.81 15.00 16.08", "the deeper bound state": "Ca16 10.00 9.49 13.05; Ca22 9.84 5.72 13.08; Ca23 13.34 3.73 13.07; Ca24 13.34 7.72 13.06; Ca33 10.01 13.47 13.05; Ca36 6.54 11.47 13.04; F64 9.98 9.52 10.74; F65 7.77 9.65 12.26; F67 11.12 7.54 12.34; F84 10.98 11.50 12.27; F86 8.80 7.67 13.77; F87 12.18 9.60 13.75; F89 12.27 5.72 14.09; F96 10.25 5.72 15.47; Ti109 11.95 5.72 16.08; Cl110 13.14 3.83 16.11; Cl111 11.37 5.72 18.20; Cl112 13.14 7.61 16.10; Cl113 8.85 11.48 14.65"}, "notes_on_the_results": {"doubts": ["At saddle 1 none of the step's own bonds is clearly forming or breaking: each is either well beyond a bond's length or little changed by the unstable mode, in which F96 moves most. So it's either a very loose saddle or that of another motion on the way, such as a group's turning. Values that rest on it are this path's, and a better path may lie lower."]}, "run_times": ["search for a molecule's low forms with the learned potential OrbMol-v2, 2 runs (5 atoms): 14 to 16 s each on 8 vCPUs (AMD EPYC).", "search for the step's paths with the learned potential PET-MAD and D3(BJ) (113 atoms): 6,236 s on 16 vCPUs (AMD EPYC).", "r²SCAN+rVV10 relaxation, with the learned potential PET-MAD choosing the steps, 15 runs (108 to 113 atoms): 29 to 213 s each on 16 vCPUs (AMD EPYC, AMD EPYC 9755, Intel Xeon).", "r²SCAN+rVV10 single point, with a search for lower electronic states, 25 runs (108 to 113 atoms): 54 to 167 s each on 16 vCPUs (AMD EPYC, AMD EPYC 9755, Intel Xeon, Intel Xeon 6975P-C).", "r²SCAN+rVV10 relaxation of a molecule in the DFT code, with the learned potential PET-MAD choosing the steps, 3 runs (5 atoms): 20 to 31 s each on 8 vCPUs (AMD EPYC, Intel Xeon).", "r²SCAN+rVV10 single point of a molecule in the DFT code, with a search for lower electronic states, 5 runs (5 atoms): 30 to 45 s each on 8 vCPUs (AMD EPYC, Intel Xeon).", "r²SCAN+rVV10 search for saddles and their ends in the DFT code, with the learned potential PET-MAD choosing the steps, 2 runs (113 atoms): 765 to 2,238 s each on 16 vCPUs (AMD EPYC, AMD EPYC 9755).", "rev-vdW-DF2 single point of a molecule in the DFT code, with a search for lower electronic states, 4 runs (5 atoms): 15 to 27 s each on 8 vCPUs (AMD EPYC).", "RPBE single point of a molecule in the DFT code, with a search for lower electronic states, 4 runs (5 atoms): 8 to 14 s each on 8 vCPUs (AMD EPYC).", "HSE06-D3(BJ) single point of a molecule in the DFT code, with a search for lower electronic states, 2 runs (5 atoms): 21 to 23 s each on 8 vCPUs (AMD EPYC).", "ωB97M-V single point of a molecule in the DFT code, with a search for lower electronic states, 2 runs (5 atoms): 53 to 58 s each on 8 vCPUs (AMD EPYC).", "rev-vdW-DF2 single point, with a search for lower electronic states, 4 runs (108 to 113 atoms): 33 to 65 s each on 16 vCPUs (AMD EPYC).", "RPBE single point, with a search for lower electronic states, 4 runs (108 to 113 atoms): 27 to 44 s each on 16 vCPUs (AMD EPYC, Intel Xeon).", "HSE06-D3(BJ) single point, with a search for lower electronic states (108 atoms): 25 s on one H200.", "ωB97M-V single point, with a search for lower electronic states, 2 runs (108 atoms): 35 to 44 s each on one H200.", "rev-vdW-DF2 single points on 4 structures in the DFT code, with a search for lower electronic states (113 atoms): 411 s on 16 vCPUs (Intel Xeon).", "RPBE single points on 4 structures in the DFT code, with a search for lower electronic states (113 atoms): 132 s on 16 vCPUs (AMD EPYC).", "HSE06-D3(BJ) single points on 4 structures in the DFT code, with a search for lower electronic states (113 atoms): 63 s on one H100.", "ωB97M-V single points on 4 structures in the DFT code, with a search for lower electronic states (113 atoms): 163 s on one H100.", "r²SCAN+rVV10 force constants by finite differences in the DFT code, 11 runs (108 to 113 atoms): 322 to 1,251 s each on 16 vCPUs (AMD EPYC, AMD EPYC 9755, Intel Xeon).", "r²SCAN+rVV10 force constants by finite differences in the DFT code, 2 runs (5 atoms): 84 to 97 s each on 8 vCPUs (AMD EPYC).", "search for bound states with the learned potential PET-MAD and D3(BJ), 2 runs (113 atoms): 291 to 320 s each on 16 vCPUs (AMD EPYC).", "HSE06-D3(BJ) single point, with a search for lower electronic states, 2 runs (108 to 113 atoms): 13 to 16 s each on one H100.", "ωB97M-V single point, with a search for lower electronic states (113 atoms): 40 s on one H100.", "rev-vdW-DF2 single points on 6 structures in the DFT code, with a search for lower electronic states (113 atoms): 409 s on 16 vCPUs (AMD EPYC).", "RPBE single points on 6 structures in the DFT code, with a search for lower electronic states (113 atoms): 345 s on 16 vCPUs (AMD EPYC).", "HSE06-D3(BJ) single points on 6 structures in the DFT code, with a search for lower electronic states (113 atoms): 85 s on one H100.", "ωB97M-V single points on 6 structures in the DFT code, with a search for lower electronic states (113 atoms): 188 s on one H100.", "search for low forms with the learned potential PET-MAD and D3(BJ) (108 atoms): 1,207 s on 16 vCPUs (Intel Xeon).", "HSE06-D3(BJ) single point, with a search for lower electronic states (108 atoms): 501 s on 16 vCPUs (Intel Xeon).", "ωB97M-V single point, with a search for lower electronic states (108 atoms): 1,072 s on 16 vCPUs (AMD EPYC).", "r²SCAN+rVV10 relaxation of a molecule in the DFT code, with the learned potential OrbMol-v2 choosing the steps, 2 runs (5 atoms): 15 to 17 s each on 16 vCPUs (AMD EPYC).", "HSE06-D3(BJ) single point of a molecule in the DFT code, with a search for lower electronic states (5 atoms): 10 s on one H100.", "ωB97M-V single point of a molecule in the DFT code, with a search for lower electronic states, 2 runs (5 atoms): 13 to 16 s each on one H200.", "HSE06-D3(BJ) single point of a molecule in the DFT code, with a search for lower electronic states (5 atoms): 14 s on one H200."]}